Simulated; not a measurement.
{"formula": "MoIr5", "space_group": "Cmmm", "property": "optical response and colour of a metal", "method": {"name": "r²SCAN", "program": "dft", "known_error": "In our tests on 21 metals, its reflectance near 633 nm missed the measured one by 4 percentage points in the median, but by 19 to 28 in copper, TiN and AuAl₂, and in an earlier test by 38 in VN."}, "notes": ["The spectrum is that of independent particles, without local fields or spin–orbit coupling. The free electrons' damping isn't calculated, but taken as 0.1 eV. The transitions between bands are smeared by 0.1 eV, and their lifetimes, which would smooth peaks and dips, are left out.", "A reflectance is a flat surface's at normal incidence, and the colour is that of its mirror reflection in daylight. They and ε are means over polarisations. The film is free-standing and has that mean ε, and the sunlight is AM1.5G. The sphere is far smaller than the wavelength, and a value for a range is a mean over photon energy.", "The lowest plasmon is taken as the first energy at which ε₁ rises through zero with an ε₂ under 2, or under 5 if that zero is sharp. The strongest peak of energy loss can lie far higher. Over 8 eV ε₁ often grazes zero, so the plasmon can be many eV wide, and another zero could have counted. Its energy hasn't been tested against measurement."], "structure": {"cell": {"a": 3.859, "b": 11.534, "c": 3.874}, "sites": [["Mo", "2a", 0, 0, 0], ["Ir", "2c", 0.5, 0, 0.5], ["Ir", "4i", 0, 0.3395, 0], ["Ir", "4j", 0, 0.1659, 0.5]], "relaxed_in": "r²SCAN", "starting_structure": "a calculated one from the Alexandria database"}, "values": {"unscreened_plasma_energy_of_free_electrons_eV": 6.11, "least_unscreened_plasma_energy_over_polarisations_eV": 4.99, "polarisation_of_plasmon_and_onset": "along c", "lowest_plasmon_eV": 13.78, "interband_onset_eV": null, "reflectance_percent": {"450 nm": 68, "550 nm": 70, "633 nm": 72, "650 nm": 72}, "permittivity_at_633_nm": {"ε1": -15, "ε2": 46}, "interband_ε2": {"0.5 eV": 124, "0.75 eV": 113, "1 eV": 85, "1.25 eV": 74, "1.5 eV": 58, "2 eV": 44, "3 eV": 27, "5 eV": 9.3}, "plasmonic_quality_−ε1/ε2_at_633_nm": 0.33, "colour_CIELAB": {"L*": 87, "a*": 0, "b*": 2, "C*": 2}, "sunlight_absorbed_by_an_opaque_piece_percent": 26, "daylight_through_a_10_nm_film_percent": 8, "width_of_hyperbolic_range_eV": 0.0, "absorption_of_a_small_sphere_in_water_um2_per_um3": {"400 to 700 nm": 7.1, "700 to 1350 nm": 2.1}, "mean_interband_ε2_from_800_to_2500_nm": 89}, "ground_state": {"method": "r²SCAN", "program": "dft", "energy_above_hull_meV_per_atom": 17, "magnetic_order": "none"}, "notes_on_the_results": {"notes": ["The free electrons' plasma energy is 6.11 eV (6.2 along a, 5.0 along b and 7.0 along c). The plasmon is given for light polarised along c, where the crystal conducts best. That polarisation's ε₁ first rises through zero at 8.88 eV, but with an ε₂ of 3.5 that is too damped to count as a plasmon. With such a loss a zero counts only if its width is under a fifth of its energy, and this one's width is 6.50 eV. The lowest zero that is sharp, or has little loss, is the plasmon at 13.78 eV.", "For light polarised along c, the ε₂ of the transitions between bands is already over 1 at 0.3 eV, the lowest energy that is looked at, so no onset is given. A clear window, in which it stays under 1 just above the plasmon, is looked for only where the plasmon lies under 5 eV.", "The absorption of a small sphere of it in water has no strong, clear peak between 0.5 and 5 eV, but rises to 38 μm² per μm³ by 5 eV. The sphere's plasmon needs ε₁ near −3.5 and a small ε₂.", "From 0.47 eV to 0.75 eV, ε₁ is negative for one polarisation and positive for another. But to count as hyperbolic it has to be larger in size than ε₂ in both, and no such range is 0.05 eV wide. Within that stretch it comes nearest at 0.59 eV, where ε is −55 + 130i along a, 24 + 158i along b and −122 + 119i along c."]}, "run_times": {"this_property": ["r²SCAN single point with independent-particle optics (6 atoms, 672 k-points, 336-point k-mesh for the optics, 111 bands, k·p interpolation between the k-points): 95 s on 4 vCPUs (AMD EPYC)."]}}